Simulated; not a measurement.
{"material": "amorphous SiO₂/largely crystalline HfO₂ with an oxide layer of 50% Ho and 50% W", "family": "dipole layers between amorphous silica and largely crystalline hafnia", "design": {"dopant": "W", "codopant": "Ho", "share": 50}, "added_cations_1e14_per_cm2": {"Ho": 3.63, "W": 3.63}, "method": "Learned potentials made this structure. NEP89 quenched the two films, and PET-MAD relaxed them, and then, with every mass set to 25 u, melted the middle of the stack at 5000 K, held it at 3200 K for 4.5 ps, cooled it to 1400 K in 9 ps and then to 100 K, and relaxed it. r²SCAN in our DFT code at 500 eV (PAW, Γ point, dipole correction) then relaxed it for up to 12 steps, towards 0.12 eV/Å. Atoms tagged 0 stayed where the potentials put them, and those tagged 2 moved as one body. The undoped stacks' and crystalline oxides' values were calculated beforehand in our DFT code, with the same PAW files. A threshold shift is the vacuum step of a blank, which is the same stack with a layer of HfO₂, less this stack's. The learned potential is poor for open 4f shells, so it melted Y in place of Ho, and only the DFT relaxation tells the two apart. There Ho is trivalent, with its 4f electrons held in the core, so their levels are left out of the gap.", "check_against_measurements": "This method missed its check: for six elements, differences between mean shifts were 0.32 V off, where 0.25 was allowed and predicting no change gives 0.44. That supports a large change's direction, and not its size. The other quantities are unchecked. No measured shift was compared for Ho. No measured shift was compared for W.", "limits": "There is no silicon channel, gate metal or fixed charge, and the layer was put at the interface by hand. The potentials have no explicit long-range electrostatics. PET-MAD's energies favour large dipoles more than r²SCAN's do, so it probably exaggerates differences between layers. The slab's free faces can set its gap. The melt's height is fixed by an assumed volume for each oxide, which the added thickness mostly repeats.", "note": "This is one small glass. Its step scatters from glass to glass by 0.6 to 1.2 V, depending on the layer, so only the mean of many is a prediction. A state's shares are as our DFT code divides it among the atoms, and another division would give other shares.", "caution": "Some of these results are doubtful; see the notes after them.", "zero_of_the_shifts": "The blank only adds HfO₂ to HfO₂, which should shift nothing, yet its vacuum step lies 0.26 ± 0.05 V from that of the stack with no layer, for an unknown cause. So the zero of these shifts is unsure by about that much, and those from the blank were mostly more negative than the measured ones. This layer's mean shift is negative from the blank and positive from the stack with no layer, so the calculation doesn't show which way it moves a threshold.", "threshold_shift_of_all_cells_V": {"mean": -0.226, "standard_error": 0.082, "cells": 126, "mean_from_the_stack_with_no_layer": 0.037}, "r2SCAN": {"vacuum_step_hafnia_less_silica_eV": -0.468, "slab_gap_eV": 3.618, "highest_filled_state_shares": {"Si": 0.0, "O": 0.95, "Hf": 0.04, "Ho": 0.0, "W": 0.0}, "lowest_empty_state_shares": {"Si": 0.01, "O": 0.4, "Hf": 0.03, "Ho": 0.03, "W": 0.54}, "threshold_shift_V": -0.799, "largest_force_left_eV_per_angstrom": 0.388, "dopants": {"Ho": {"effective_coordination_number": 5.16, "oxygen_bond_angstrom": 2.23, "share_of_its_oxygens_on_Si": 0.37, "share_of_its_oxygens_on_Hf": 0.42}, "W": {"effective_coordination_number": 4.48, "oxygen_bond_angstrom": 1.833, "share_of_its_oxygens_on_Si": 0.15, "share_of_its_oxygens_on_Hf": 0.55}}, "Si_O_Si_bridges": 44, "oxygens_on_one_Si": 8, "O_O_bonds": 0}, "structure_from_the_learned_potentials": {"cell_angstrom": [10.5, 10.5, 30.0], "elements": "Si O Si O O O O O O Si O O Si O O O Si O O O Si O O O Si O O O O O Si O Si Si Si Si Si Si O O O O O Si Si O O O Si O O Si O Si Si O O Si O Si O O O O Si O O O O O Si O O O O Hf O O O O Hf O O Hf O Hf Hf O O O O O Hf O Hf O Hf O Hf Hf Hf O Hf O Hf O Hf O Hf O O Hf O O Hf O Hf O O O O O O Hf Hf Hf Hf O O O O Hf O O O O O O O O O Hf O O O Ho W O O Ho O W Ho O O O O O O O O O W O O W O O Ho O", "tags": "11010110011110111000000011111010111100011100100100101001100110111001000112222112122212121111211211121212221122211211221112111221122222221111221211111111111111111111111111", "positions_angstrom": [[10.292, 3.413, 13.867], [9.274, 2.519, 14.745], [9.562, 9.841, 6.543], [0.157, 8.557, 12.297], [8.583, 8.67, 5.935], [10.446, 2.889, 12.296], [2.11, 1.567, 11.98], [3.155, 3.699, 8.098], [9.185, 4.072, 5.838], [3.276, 5.313, 11.51], [3.295, 0.388, 9.902], [9.965, 0.052, 10.733], [7.844, 8.303, 9.708], [2.905, 9.26, 7.831], [3.996, 8.413, 10.144], [5.928, 3.259, 10.141], [2.886, 9.38, 9.414], [1.441, 1.63, 7.534], [7.373, 2.01, 6.018], [2.531, 6.176, 7.548], [7.741, 3.559, 6.469], [5.068, 5.57, 7.828], [2.299, 7.861, 5.607], [6.284, 1.317, 8.289], [3.434, 0.769, 11.466], [1.266, 2.876, 9.839], [9.46, 8.112, 9.881], [4.534, 4.444, 12.013], [8.009, 0.617, 12.435], [8.574, 0.166, 7.56], [7.789, 10.153, 13.694], [7.752, 3.458, 8.125], [3.973, 8.215, 11.756], [6.988, 2.504, 9.191], [5.503, 3.149, 11.727], [8.406, 0.488, 10.873], [7.122, 0.737, 7.033], [2.515, 6.272, 5.93], [0.587, 4.054, 7.553], [3.34, 9.738, 12.257], [4.697, 1.68, 11.811], [3.425, 5.58, 9.93], [2.121, 0.061, 5.63], [1.067, 1.28, 5.965], [6.868, 7.445, 12.391], [4.037, 5.784, 5.453], [10.129, 0.573, 5.63], [1.449, 8.972, 10.015], [3.575, 5.255, 8.382], [0.416, 9.106, 7.055], [6.644, 3.156, 12.801], [7.108, 8.424, 6.634], [7.375, 6.185, 13.2], [5.492, 5.781, 6.267], [1.964, 9.177, 6.505], [7.489, 9.814, 10.199], [5.378, 8.069, 12.503], [1.657, 3.068, 8.27], [7.347, 8.009, 8.193], [1.314, 2.944, 11.455], [7.157, 7.304, 10.789], [6.373, 9.893, 6.474], [3.154, 6.846, 12.133], [1.981, 4.394, 11.814], [0.014, 9.008, 10.75], [0.985, 2.749, 5.256], [1.237, 5.369, 5.382], [8.138, 1.877, 10.139], [6.233, 7.219, 6.001], [6.572, 4.59, 5.941], [0.334, 4.105, 5.953], [7.852, 8.607, 13.108], [3.572, 3.333, 16.993], [2.313, 8.199, 22.924], [0.55, 3.266, 24.739], [4.062, 7.085, 23.21], [5.807, 5.679, 22.725], [0.678, 1.442, 20.994], [2.432, 1.625, 19.01], [7.566, 0.459, 24.676], [5.898, 0.651, 20.554], [4.058, 3.27, 24.737], [0.556, 0.456, 24.682], [4.055, 1.834, 23.212], [4.035, 4.306, 20.842], [0.562, 7.082, 23.217], [9.191, 5.462, 20.584], [7.553, 3.268, 24.735], [7.519, 6.647, 21.076], [10.242, 9.3, 20.374], [9.606, 4.879, 13.835], [7.951, 4.319, 16.964], [9.304, 4.418, 24.312], [5.101, 0.151, 17.037], [5.777, 5.465, 20.642], [2.3, 0.422, 22.727], [9.026, 0.271, 20.619], [9.971, 10.098, 17.328], [7.772, 2.949, 18.599], [2.304, 4.417, 24.312], [2.516, 0.347, 20.562], [5.805, 2.95, 22.917], [2.041, 2.396, 15.941], [4.054, 5.709, 24.678], [0.552, 1.832, 23.21], [4.068, 8.517, 24.739], [4.355, 5.267, 16.728], [0.429, 6.767, 21.033], [5.807, 4.419, 24.306], [7.561, 8.518, 24.737], [5.812, 8.202, 22.915], [0.623, 7.969, 19.278], [8.2, 1.598, 16.985], [9.305, 5.678, 22.731], [2.155, 5.323, 20.672], [5.875, 2.164, 19.048], [9.315, 9.67, 24.308], [9.315, 8.2, 22.924], [5.717, 5.227, 15.48], [9.244, 1.744, 19.273], [7.534, 1.698, 21.205], [0.566, 8.515, 24.744], [2.145, 4.084, 19.073], [3.949, 3.072, 19.201], [0.586, 2.759, 19.379], [7.557, 1.834, 23.206], [5.814, 9.667, 24.307], [2.144, 9.32, 19.338], [5.108, 5.057, 18.648], [5.809, 0.425, 22.725], [7.553, 5.711, 24.684], [7.561, 7.085, 23.211], [4.058, 0.459, 24.68], [2.303, 2.946, 22.927], [9.31, 0.425, 22.721], [2.298, 5.674, 22.729], [4.034, 1.752, 21.023], [6.054, 2.402, 15.654], [4.335, 6.918, 21.0], [9.557, 4.193, 18.837], [0.556, 5.707, 24.689], [2.313, 9.668, 24.312], [7.335, 9.92, 20.014], [9.304, 2.952, 22.919], [0.93, 0.741, 15.215], [7.335, 4.19, 14.519], [9.324, 5.557, 17.236], [2.754, 5.822, 15.454], [0.413, 4.197, 20.914], [3.95, 8.105, 19.197], [4.369, 9.836, 20.417], [5.221, 0.891, 15.486], [9.517, 7.018, 13.852], [9.448, 6.681, 18.774], [3.534, 1.296, 14.929], [3.124, 8.939, 15.089], [3.926, 7.312, 17.099], [2.261, 6.728, 19.316], [6.303, 10.372, 14.347], [1.205, 7.847, 17.244], [0.427, 2.204, 17.185], [0.922, 7.78, 14.667], [9.687, 0.907, 16.251], [8.949, 10.25, 14.807], [7.437, 4.292, 20.156], [2.352, 7.521, 15.916], [0.34, 5.048, 16.639], [8.814, 6.728, 15.967], [1.509, 9.732, 13.803], [1.305, 3.421, 14.493]]}, "structure_after_r2SCAN": {"cell_angstrom": [10.5, 10.5, 30.0], "elements": "Si O Si O O O O O O Si O O Si O O O Si O O O Si O O O Si O O O O O Si O Si Si Si Si Si Si O O O O O Si Si O O O Si O O Si O Si Si O O Si O Si O O O O Si O O O O O Si O O O O Hf O O O O Hf O O Hf O Hf Hf O O O O O Hf O Hf O Hf O Hf Hf Hf O Hf O Hf O Hf O Hf O O Hf O O Hf O Hf O O O O O O Hf Hf Hf Hf O O O O Hf O O O O O O O O O Hf O O O Ho W O O Ho O W Ho O O O O O O O O O W O O W O O Ho O", "tags": "11010110011110111000000011111010111100011100100100101001100110111001000112222112122212121111211211121212221122211211221112111221122222221111221211111111111111111111111111", "positions_angstrom": [[10.37, 3.362, 13.876], [9.334, 2.442, 14.704], [9.562, 9.841, 6.543], [0.075, 8.675, 12.184], [8.583, 8.67, 5.935], [10.492, 2.837, 12.301], [2.132, 1.528, 11.949], [3.155, 3.699, 8.098], [9.185, 4.072, 5.838], [3.289, 5.31, 11.512], [3.352, 0.395, 9.864], [9.994, 0.134, 10.555], [7.865, 8.336, 9.685], [2.905, 9.26, 7.831], [4.027, 8.401, 10.127], [5.89, 3.286, 10.1], [2.93, 9.385, 9.409], [1.441, 1.63, 7.534], [7.373, 2.01, 6.018], [2.531, 6.176, 7.548], [7.741, 3.559, 6.469], [5.068, 5.57, 7.828], [2.299, 7.861, 5.607], [6.284, 1.317, 8.289], [3.473, 0.759, 11.434], [1.279, 2.873, 9.834], [9.485, 8.167, 9.77], [4.558, 4.454, 12.006], [8.16, 0.567, 12.43], [8.574, 0.166, 7.56], [7.873, 10.116, 13.688], [7.752, 3.458, 8.125], [3.99, 8.207, 11.745], [6.968, 2.516, 9.188], [5.513, 3.156, 11.7], [8.442, 0.516, 10.844], [7.122, 0.737, 7.033], [2.515, 6.272, 5.93], [0.587, 4.054, 7.553], [3.368, 9.74, 12.204], [4.713, 1.692, 11.782], [3.425, 5.571, 9.928], [2.121, 0.061, 5.63], [1.067, 1.28, 5.965], [6.899, 7.428, 12.355], [4.037, 5.784, 5.453], [10.129, 0.573, 5.63], [1.484, 8.996, 9.991], [3.575, 5.255, 8.382], [0.416, 9.106, 7.055], [6.683, 3.12, 12.734], [7.108, 8.424, 6.634], [7.467, 6.125, 13.047], [5.492, 5.781, 6.267], [1.964, 9.177, 6.505], [7.511, 9.844, 10.185], [5.399, 8.022, 12.478], [1.657, 3.068, 8.27], [7.347, 8.009, 8.193], [1.345, 2.92, 11.45], [7.19, 7.336, 10.754], [6.373, 9.893, 6.474], [3.151, 6.847, 12.108], [2.008, 4.37, 11.812], [0.017, 9.087, 10.635], [0.985, 2.749, 5.256], [1.237, 5.369, 5.382], [8.098, 1.916, 10.168], [6.233, 7.219, 6.001], [6.572, 4.59, 5.941], [0.334, 4.105, 5.953], [7.869, 8.573, 13.104], [3.663, 3.474, 16.74], [2.322, 8.663, 22.524], [0.558, 3.73, 24.339], [4.07, 7.549, 22.811], [5.816, 6.143, 22.325], [0.783, 2.075, 20.687], [2.394, 2.031, 18.57], [7.575, 0.923, 24.276], [5.896, 0.922, 20.195], [4.066, 3.734, 24.338], [0.565, 0.92, 24.282], [4.064, 2.298, 22.813], [4.083, 4.728, 20.543], [0.57, 7.546, 22.818], [9.259, 5.997, 20.224], [7.562, 3.732, 24.335], [7.533, 7.112, 20.668], [10.826, 10.08, 20.158], [9.67, 4.823, 13.798], [8.026, 4.521, 16.71], [9.313, 4.882, 23.912], [5.242, 0.052, 17.034], [5.799, 5.889, 20.266], [2.309, 0.886, 22.327], [9.109, 0.663, 20.276], [10.005, 10.182, 17.454], [7.752, 3.302, 18.438], [2.312, 4.881, 23.912], [2.374, 0.676, 20.113], [5.814, 3.414, 22.517], [2.124, 2.321, 15.993], [4.063, 6.173, 24.279], [0.56, 2.296, 22.81], [4.077, 8.981, 24.339], [4.404, 5.365, 16.392], [0.367, 7.36, 20.623], [5.815, 4.883, 23.906], [7.57, 8.982, 24.337], [5.821, 8.666, 22.516], [0.662, 8.586, 18.822], [8.226, 1.636, 16.938], [9.313, 6.142, 22.332], [2.276, 5.859, 20.271], [5.88, 2.44, 18.729], [9.323, 10.134, 23.908], [9.324, 8.664, 22.524], [5.782, 5.282, 15.166], [9.322, 2.208, 19.062], [7.539, 2.07, 20.781], [0.575, 8.979, 24.345], [2.25, 4.552, 18.725], [4.001, 3.417, 18.95], [0.63, 3.294, 19.105], [7.566, 2.298, 22.806], [5.823, 10.131, 23.908], [2.264, 9.826, 18.595], [5.198, 5.24, 18.304], [5.818, 0.889, 22.325], [7.561, 6.175, 24.284], [7.57, 7.549, 22.812], [4.067, 0.923, 24.281], [2.312, 3.41, 22.527], [9.319, 0.889, 22.321], [2.307, 6.138, 22.329], [3.999, 2.118, 20.623], [6.145, 2.405, 15.636], [4.321, 7.33, 20.529], [9.558, 4.636, 18.578], [0.564, 6.171, 24.289], [2.322, 10.132, 23.913], [7.457, 10.222, 19.771], [9.312, 3.416, 22.519], [0.996, 0.663, 15.272], [7.419, 4.208, 14.392], [9.356, 5.86, 16.944], [2.814, 5.862, 15.128], [0.512, 4.784, 20.559], [3.994, 8.587, 18.698], [4.292, 10.203, 20.098], [5.338, 0.878, 15.496], [9.598, 6.971, 13.608], [9.511, 7.126, 18.365], [3.649, 1.239, 14.963], [3.144, 8.978, 14.762], [3.95, 7.404, 16.773], [2.25, 7.331, 18.988], [6.377, 10.394, 14.297], [1.225, 8.053, 16.849], [0.344, 2.362, 17.005], [0.971, 7.765, 14.338], [9.708, 0.959, 16.247], [9.009, 10.228, 14.826], [7.458, 4.699, 19.885], [2.398, 7.564, 15.604], [0.39, 5.371, 16.378], [8.78, 6.946, 15.627], [1.439, 9.8, 13.679], [1.374, 3.325, 14.514]]}, "notes_on_the_results": {"known_limit": "Where our DFT code holds a lanthanide's 4f shell in the core, it uses pslibrary's PAW files with an added f projector. That projector was set by agreement with VASP, so a repeat in VASP isn't wholly independent. "}, "run_times": ["melt and quench of 2 cells with the learned potential PET-MAD, 64 runs (170 atoms): 2,266 to 6,085 s each on 4 vCPUs (AMD EPYC, Intel Xeon).", "r²SCAN relaxation in our DFT code, 127 runs (170 atoms): 151 to 2,371 s each on 16 vCPUs (AMD EPYC, Intel Xeon).", "HSE06 single point in our DFT code, 4 runs (170 atoms): 523 to 592 s each on 16 vCPUs (AMD EPYC)."]}